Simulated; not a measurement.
{"formula": "CaBi6V4O20", "space_group": "P-1", "property": "effective masses", "method": {"name": "r²SCAN without spin–orbit coupling or phonons, as the bare bands' conductivity masses, averaged over each edge's carriers at 300 K", "program": "The DFT code and BoltzTraP2 26.3.1"}, "notes": ["A carrier's mass is the harmonic mean over directions.", "The distance to the next band is the least at one k-point, among the states within 0.1 eV of the edge.", "Spin–orbit coupling on its heavy atoms can change the masses markedly.", "Coordinates of k are in the reciprocal axes of the conventional cell.", "The remaining notes are on the crystal's structure and ground state.", "With spin–orbit coupling a gap in r²SCAN is usually too narrow, so it needn't be nearer the real one than the gap without."], "caution": "Some of these results are doubtful; see the notes after them.", "values": {"electron_mass_mₑ": 3.4, "electron_masses_by_direction_mₑ": {"at 11° from [10−1]": 2.0, "at 27° from [111]": 4.8, "at 12° from [1−11]": 5.4}, "electron_density_of_states_mass_mₑ": 4.3, "effective_density_of_conduction_states_at_300_K_per_cm3": 2.3e+20, "conduction_bottom_at": "near k = (0.14, 0.07, −0.48)", "distance_to_the_next_conduction_band_eV": 0.12, "hole_mass_mₑ": 3.4, "hole_masses_by_direction_mₑ": {"at 11° from [101]": 1.9, "at 19° from [11−1]": 3.7, "at 22° from [011]": 11}, "hole_density_of_states_mass_mₑ": 4.3, "effective_density_of_valence_states_at_300_K_per_cm3": 2.2e+20, "valence_top_at": "zone-boundary point k = (0, 0.5, 0)", "distance_to_the_next_valence_band_eV": 0.15}, "structure": {"cell": {"a": 7.069, "b": 7.882, "c": 9.441, "alpha": 106.35, "beta": 94.35, "gamma": 112.91}, "sites": [["Ca", "1a", 0, 0, 0], ["Bi", "2i", 0.1975, 0.7113, 0.6714], ["Bi", "2i", 0.3491, 0.1334, 0.5214], ["Bi", "2i", 0.4205, 0.7896, 0.0699], ["V", "2i", 0.0553, 0.2704, 0.7635], ["V", "2i", 0.3363, 0.3845, 0.2543], ["O", "2i", 0.0611, 0.8052, 0.4214], ["O", "2i", 0.0961, 0.2243, 0.2652], ["O", "2i", 0.1181, 0.8355, 0.1341], ["O", "2i", 0.1653, 0.5232, 0.8351], ["O", "2i", 0.2462, 0.1882, 0.7595], ["O", "2i", 0.3366, 0.9094, 0.8939], ["O", "2i", 0.3449, 0.2925, 0.0697], ["O", "2i", 0.3565, 0.6188, 0.3082], ["O", "2i", 0.4488, 0.9651, 0.6286], ["O", "2i", 0.4675, 0.6226, 0.6332]], "relaxed_in": "r²SCAN", "starting_structure": "a calculated one from the Materials Cloud three-dimensional crystals database, as copied in the data set Massive Atomic Diversity"}, "ground_state": {"method": "r²SCAN", "program": "dft", "energy_above_hull_meV_per_atom": 0, "magnetic_order": "none"}, "notes_on_the_results": {"notes": ["The remaining notes are on the crystal's structure and ground state.", "The ground state's band edges weren't searched for again with spin–orbit coupling, so its gap with that may be too wide.", "Without spin–orbit coupling, a wide gap in r²SCAN of an oxide of Bi is typically within about 10% of the measured edge of absorption."], "on_the_method": {"known_error": "We have no test on bands as narrow as its electrons' and holes', whose masses depend strongly on the functional, and whose real carriers often hop as small polarons."}}, "run_times": {"this_property": ["r²SCAN single point with band energies, 6 runs (31 atoms, 24 k-points): from 9 s (bands at 1 k-point) to 67 s (bands at 320 k-points) on 16 vCPUs (AMD EPYC), summing to 4.5 min.", "BoltzTraP2, band interpolation and Boltzmann transport (31 atoms, 9 bands, 573 irreducible k-points): 8 s on 4 vCPUs (AMD EPYC).", "Together these used 72 vCPU-minutes."]}}